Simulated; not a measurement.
{"formula": "TiV2Sb", "space_group": "P4_2/mmc", "property": "magnetic ordering temperature, exchange couplings and magnons", "method": {"name": "r²SCAN linear response, with a classical Monte Carlo", "program": "The DFT code and UppASD 6.0.2"}, "notes": ["The spins are turned slightly, with all the electrons free to relax, and the energy is mapped on E = −Σ J e·e over pairs of unit vectors, so a positive J favours parallel spins.", "The response is on a k-mesh of 432 points, with 172 empty bands and a smearing of 0.1 eV.", "The model leaves out anisotropy, which can hold a collinear order against a small gain.", "The Curie–Weiss temperature is much rougher than an ordering temperature, and can have the wrong sign where couplings compete.", "A coupling's neighbours are the number of such pairs that an atom of its first site has, on average.", "The values leave out spin–orbit coupling.", "The remaining notes are on the crystal's structure and ground state.", "r²SCAN can give a metal moments that are too large, or that the real one lacks, and can choose the wrong order."], "caution": "Some of these results are doubtful; see the notes after them.", "values": {"neel_temperature_K": null, "mean_field_temperature_K": null, "curie_weiss_temperature_K": -1100, "model_keeps_the_order": false, "magnon_bandwidth_meV": null, "mean_spins_with_what_they_induce_μB": {"V": 1.35}, "chief_couplings": [{"pair": "V–V", "distance_Å": 2.46, "neighbours": 1, "spins": "opposed", "J_meV": -101.5}, {"pair": "V–V", "distance_Å": 2.57, "neighbours": 1, "spins": "opposed", "J_meV": -63.2}, {"pair": "V–V", "distance_Å": 3.13, "neighbours": 2, "spins": "opposed", "J_meV": -55.4}, {"pair": "V–V", "distance_Å": 3.13, "neighbours": 2, "spins": "parallel", "J_meV": -20.9}, {"pair": "V–V", "distance_Å": 4.71, "neighbours": 8, "spins": "half opposed", "J_meV": -3.4}, {"pair": "V–V", "distance_Å": 5.03, "neighbours": 2, "spins": "parallel", "J_meV": 10.7}, {"pair": "V–V", "distance_Å": 5.03, "neighbours": 2, "spins": "parallel", "J_meV": -0.4}, {"pair": "V–V", "distance_Å": 5.6, "neighbours": 2, "spins": "opposed", "J_meV": 9.6}, {"pair": "V–V", "distance_Å": 5.88, "neighbours": 2, "spins": "opposed", "J_meV": 5.7}, {"pair": "V–V", "distance_Å": 5.88, "neighbours": 2, "spins": "parallel", "J_meV": 2.7}]}, "structure": {"cell": {"a": 5.032, "c": 5.092}, "sites": [["Ti", "2e", 0, 0, 0.25], ["V", "4k", 0.2445, 0.5, 0.5], ["Sb", "2c", 0, 0.5, 0]], "relaxed_in": "r²SCAN", "starting_structure": "a calculated one from the Open Quantum Materials Database"}, "ground_state": {"method": "r²SCAN", "program": "dft", "energy_above_hull_meV_per_atom": 39, "magnetic_order": "antiferromagnetic"}, "notes_on_the_results": {"notes": ["With all its spins parallel, the crystal lies 40 meV per spin above this order in r²SCAN, which is far less than in the model. So its spins don't follow the model, and none of these values can be relied on.", "In this calculation it is a metal.", "All of one atom's couplings add up to: V +247 meV. In such a sum each counts as positive where it favours this order. The model fades them out between 7 and 14 Å, and each sum is of the faded ones, though the chief couplings are given whole. Pairs that the crystal's symmetry relates have different couplings in this order, which no Heisenberg model on a rigid lattice would give. The couplings are therefore averaged for all but the magnons, and then add up to: V +176 meV. In the model, parallel spins lie 230 meV per spin above this order, with the structure held.", "Cooled in UppASD, the model ends in a spiral or canted state, 19 meV per spin below this order. That gain is 17.4% of the cooled state's energy. In that state the V–V pairs at 3.13 Å that are opposed in this order have a mean cosine of 0.00, and the V–V pairs at 3.13 Å that are parallel in this order have a mean cosine of 0.00.", "In a classical Monte Carlo (UppASD) the cooled state orders at 315 K, against 827 K in mean field. Since that state isn't the collinear order that was calculated, neither of its temperatures is given as a value. Couplings from small turns may not hold so far from the calculated order, so they suggest only that turning some spins would lower it."]}, "run_times": {"this_property": ["r²SCAN single point (16 atoms, 64 k-points, spin-polarised, light settings): 48 s on 4 vCPUs (Intel Xeon).", "r²SCAN single point with exchange couplings (16 atoms, 432 k-points, spin-polarised): 65 min on 16 vCPUs (AMD EPYC).", "UppASD, classical Heisenberg Monte Carlo temperature scan with the model's ground state and spin waves (8 spins and 1,384 couplings per cell, supercells of some thousands of spins): 1.7 min on 16 vCPUs (AMD EPYC).", "Together these used 18 vCPU-hours."]}}